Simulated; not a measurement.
{"formula": "CsF", "space_group": "Fm-3m", "property": "relaxed structure and ground state", "method": {"name": "PBE+D3", "program": "dft", "in_general": "The crystal is relaxed with density functional theory in a plane-wave PAW code, using PBE+D3, with spin. That is PBE, a GGA functional, with the D3(BJ) correction for dispersion forces. DFT starts from a learned potential's guess (PET-MAD or PET-OMat) where that lies near the starting structure, and from the starting structure too where the guess goes far. A few collinear magnetic orders are tried wherever a moment survives, and the relaxation keeps the starting symmetry unless such an order lowers it. All this is at 0 K, for perfectly ordered crystals, without zero-point energy, spin–orbit coupling or a Hubbard U."}, "structure": {"cell": {"a": 6.049}, "sites": [["Cs", "4a", 0, 0, 0], ["F", "4b", 0.5, 0.5, 0.5]], "relaxed_in": "PBE+D3", "starting_structure": "a measured one from the Crystallography Open Database", "before_relaxation": {"space_group": "Fm-3m", "cell": {"a": 6.008}, "sites": [["Cs", "4a", 0, 0, 0], ["F", "4b", 0.5, 0.5, 0.5]]}}, "values": {"volume_Å3_per_atom": 27.66, "density_g_per_cm3": 4.56, "formation_energy_eV_per_atom": -2.718, "band_gap_eV": 5.4, "least_direct_gap_eV": 5.73, "magnetic_order": "none"}, "measured": ["Measured at an unlisted temperature: a = 6.008 Å (Wyckoff, Crystal Structures, volume 1, 1963; COD 9008621). The relaxed volume is 2.1% larger."], "notes_on_the_results": {"notes": ["Relaxed CsF: space group Fm-3m, 2 atoms in the primitive cell, 27.66 Å³ per atom, 4.56 g/cm³", "Neighbours: Cs has 6 F at 3.02 Å [CsF₆ octahedron]. F has 6 Cs at 3.02 Å.", "Formation energy: −2.718 eV per atom, from bcc Cs (space group Im-3m) and F₂ molecules.", "Magnetism: no moments survive from a start with parallel spins.", "Band gap (PBE+D3): 5.40 eV, indirect, from X to Γ. The least direct gap is 5.73 eV, at Γ."]}, "run_times": {"this_calculation": ["PBE+D3 single point, 2 runs (2 atoms): 1 s (6×6×6 k-mesh, spin-polarised) and 3 s (9×9×9 k-mesh) on 4 vCPUs.", "PBE+D3 relaxation (2 atoms, 6×6×6 k-mesh, 4 steps): 3 s on 4 vCPUs (AMD EPYC).", "PBE+D3 single point with band energies, 2 runs (2 atoms, 6×6×6 k-mesh): 1 s (bands at 46 k-points) and 1 s (bands at 6 k-points) on 4 vCPUs.", "s-dftd3, D3 dispersion energies at several volumes (2 atoms): 1 s on 4 vCPUs (AMD EPYC).", "Together these used 40 vCPU-seconds."]}}